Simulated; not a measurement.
{"formula": "SrCo(CO3)2", "space_group": "P-1", "property": "effective masses", "method": {"name": "r²SCAN+U without spin–orbit coupling or phonons, as the bare bands' conductivity masses, averaged over each edge's carriers at 300 K", "program": "The DFT code and BoltzTraP2 26.3.1"}, "notes": ["A carrier's mass is the harmonic mean over directions.", "The distance to the next band is the least at one k-point, among the states within 0.1 eV of the edge.", "The moments are held in their order, which a real crystal may have lost at 300 K. Another order, even of nearly the same energy, can halve or double a heavy mass.", "Values are capped at 50 mₑ. A heavier mass is only rough, and the interpolation's noise can make it far too light.", "These masses can depend strongly on the U, and with the same U two codes differed by a quarter in one of our tests. Real carriers in such a crystal may hop as small polarons, which are left out.", "The remaining notes are on the crystal's structure and ground state.", "The crystal's structure is within 0.1 Å of space group R-3.", "In our tests on oxides, the gap in r²SCAN with a U missed measured ones by 0.5 eV on average, and was about as often too wide as too narrow.", "r²SCAN+U can choose the wrong magnetic order, or give one to a crystal that really has none.", "With a U, an order of the d orbitals can distort a crystal far more than it really does."], "caution": "Some of these results are doubtful; see the notes after them.", "values": {"electron_mass_mₑ": 47, "electron_masses_by_direction_mₑ": {"at 2° from a": 18, "at 2° from [01−1]": "over 50", "at 16° from [111]": "over 50"}, "electron_density_of_states_mass_mₑ": 20, "effective_density_of_conduction_states_at_300_K_per_cm3": 2.2e+21, "distance_to_the_next_conduction_band_of_its_spin_eV": 0.75, "hole_mass_mₑ": 4.0, "hole_masses_by_direction_mₑ": {"at 8° from b": 2.4, "at 22° from [110]": 3.5, "normal to the ab plane": 28}, "hole_density_of_states_mass_mₑ": 4.2, "effective_density_of_valence_states_at_300_K_per_cm3": 2.2e+20, "distance_to_the_next_valence_band_of_its_spin_eV": 0.17}, "structure": {"cell": {"a": 4.904, "b": 4.908, "c": 6.219, "alpha": 90.47, "beta": 112.91, "gamma": 119.58}, "sites": [["Sr", "1a", 0, 0, 0], ["Co", "1g", 0, 0.5, 0.5], ["C", "2i", 0.4783, 0.2378, 0.7183], ["O", "2i", 0.2352, 0.5293, 0.2756], ["O", "2i", 0.2485, 0.2903, 0.7236], ["O", "2i", 0.4325, 0.9569, 0.7242]], "relaxed_in": "r²SCAN+U (U = 2.3 eV on Co)", "starting_structure": "a guess, made by putting other elements into a known structure and scaling its cell"}, "ground_state": {"method": "r²SCAN+U", "program": "dft", "energy_above_hull_meV_per_atom": 26, "magnetic_order": "antiferromagnetic"}, "notes_on_the_results": {"notes": ["Electrons: 18.1 mₑ at 2° from a, 200 at 2° from [01−1] and 300 at 16° from [111], with a harmonic mean of 47.1. Their density-of-states mass, with all bands and valleys, is 19.6 mₑ. At the edge's own wavevector, the next band of its spin lies 0.90 eV higher. Among the states within 0.1 eV of the edge, that vertical distance falls to about 0.75 eV.", "The magnetic cell is twice as large as the crystal's primitive cell. That folds the bands, so the next band can be the same one, brought from another wavevector.", "The remaining notes are on the crystal's structure and ground state.", "The crystal's relaxation began in space group R-3 with 10 atoms in the primitive cell, and didn't keep that symmetry."], "on_the_method": {"known_error": "We have no test on magnets or on bands as narrow as its electrons' and holes', whose masses depend strongly on the functional and the U, and whose real carriers often hop as small polarons."}}, "run_times": {"this_property": ["r²SCAN+U single point with band energies, 4 runs (20 atoms, 180 k-points, spin-polarised): from 40 s (bands at 141 k-points) to 63 s (bands at 320 k-points) on 16 vCPUs (AMD EPYC), summing to 3.5 min.", "BoltzTraP2, band interpolation and Boltzmann transport (20 atoms, 8 bands, 394 irreducible k-points): 6 s on 4 vCPUs (AMD EPYC).", "Together these used 56 vCPU-minutes."]}}